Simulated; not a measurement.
{"formula": "NbS3", "space_group": "P-1", "property": "pair of antisites", "of": {"defect": "Nb and S on each other's sites", "charge": 0}, "method": {"name": "r²SCAN+rVV10 supercell, relaxed in a fixed cell", "program": "dft", "known_error": "It wasn't checked against measurement; in seven tests a larger cell changed it by up to 0.34 eV, and may change it by more where the two atoms aren't neighbours or leave their sites."}, "notes": ["Only the neutral defect was calculated, though in a crystal with a gap a charged one may cost less.", "An element's sites are numbered in the order in which the structure lists them."], "caution": "The crystal's structure or ground state is in some doubt; see the notes after the results.", "structure": {"cell": {"a": 4.995, "b": 6.755, "c": 9.184, "alpha": 90.07, "beta": 97.19, "gamma": 90.02}, "sites": [["Nb", "2i", 0.2137, 0.0973, 0.3447], ["Nb", "2i", 0.2166, 0.6492, 0.3537], ["S", "2i", 0.0244, 0.6229, 0.8127], ["S", "2i", 0.0352, 0.133, 0.837], ["S", "2i", 0.26, 0.3661, 0.544], ["S", "2i", 0.2651, 0.8856, 0.5633], ["S", "2i", 0.3661, 0.8678, 0.1564], ["S", "2i", 0.3779, 0.3764, 0.1857]], "relaxed_in": "r²SCAN+rVV10", "starting_structure": "a calculated one from the Materials Project"}, "values": {"energy_to_exchange_two_nearby_atoms_eV": null}, "ground_state": {"method": "r²SCAN+rVV10", "program": "dft", "energy_above_hull_meV_per_atom": 21, "magnetic_order": "none"}, "notes_on_the_results": {"notes": ["Its energy isn't settled. With both atoms back on their own sites, the supercell doesn't return to the crystal's state, but stays 0.56 eV above it. In a supercell of 64 atoms that repeats every 11.4 Å, the calculation gave 4.05 eV for the exchange of Nb1–S1 (2.58 Å). Relaxed again without the swap, the supercell stays 0.56 eV above the undistorted crystal, so the swap is set against the undistorted one, with only 0.05 eV taken off for that. A lone swap's energy in this crystal may be very different, so nothing here counts as a value. A learned potential (PET-OMat) gave DFT its first guess.", "The remaining notes are on the crystal's structure and ground state.", "The crystal lies 21 meV per atom above another structure of this formula, one from the Materials Project in space group P2_1/m.", "In r²SCAN+rVV10, a gap as narrow as this crystal's is often half the real one, or less."]}, "run_times": {"this_property": ["The learned potential PET-OMat, relaxations of a supercell with an antisite pair, 2 runs (64 atoms): 96 s (14 defect positions) and 98 s (10 defect positions) on 16 vCPUs (AMD EPYC).", "r²SCAN+rVV10 relaxation in a fixed cell, 28 runs (64 atoms, 8 k-points): from 37 s (7 steps) to 3.6 min (41 steps) on 16 vCPUs (AMD EPYC), summing to 45 min.", "r²SCAN+rVV10 single point, 32 runs: from 10 s (16 atoms, 144 k-points) to 4.2 min (64 atoms, 36 k-points, spin-polarised) on 16 vCPUs (AMD EPYC), summing to 35 min.", "r²SCAN+rVV10 single point (16 atoms, 32 k-points): 10 s on 4 vCPUs (AMD EPYC).", "Together these used 22 vCPU-hours.", "Its runs, timed or not, include those on the perfect crystal."]}}